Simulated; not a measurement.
{"material": "amorphous Ta₉₂Nb₈ oxide", "family": "optical oxide films and glasses", "design": {"base": "Ta", "second": "Nb", "second_percent": 8, "third": null, "third_percent": 0, "fourth": null, "fourth_percent": 0}, "nominal_atomic_percent": {"Nb": 2.29, "O": 71.43, "Ta": 26.29}, "method": "One cell of this glass, which learned potentials quenched from the melt and DFT then relaxed. One cell's values scatter about the glass's. Springs kept the hot anions from pairing. So fast a quench leaves more disorder than a real glass has, and the composition may really crystallise or unmix. VASP then calculated the cells in r²SCAN+rVV10 at one k-point, without spin. A cell counts as relaxed if no force is over 0.15 eV/Å. A learned potential proposes how the ions follow a strain or a field, and directions in which it slides are pinned. That can leave one cell's modulus a fifth too high. The moduli are Voigt's averages, an upper bound. Neighbours are counted within 1.32 times the cation's usual distance to its three nearest anions, and their means are over the cations. The mean bond length averages each kind of bond's median. The formation energy is from the elements' crystals and molecules, whose runs had their own cutoff and k-meshes, with no correction. The electrons' responses are plain r²SCAN's. The spectrum is of independent electrons on a finer mesh, with the empty bands raised by HSE06's shift. Tauc's line is fitted where α is 30,000 to 200,000 per cm, and no gap is given where it ends well below the cells' lowest transitions. The index is at 633 nm, from ε∞ in a finite field, with that spectrum's dispersion.", "check_against_measurements": {"summary": "Against measurements on dense films and bulk glasses of oxides and oxynitrides, this method's mean error, and its root-mean-square error in a change, were: density 1% low and 5% (45 cases); Young's modulus 18% low and 21% (29 cases); index 1% high and 3% (34 cases); dielectric constant κ 3% low and 37% (76 cases); Tauc gap 13% low and 23% (31 cases, and 1 with no value). Over amorphous materials of all sorts, they were 1% high and 2% for 50 bond lengths, and 1% high and 13% for 53 coordination numbers. No formation energy or thermal conductivity was compared.", "properties": {"density": {"bar": "met", "least_change_taken_as_resolved": "12%"}, "Young's modulus": {"bar": "missed, with an error in a change of 21% (23% among films), against a bar of 11% and 64% for predicting no change", "least_change_taken_as_resolved": "26%"}, "refractive index": {"bar": "missed, with an error in a change of 4.1% among films, against a bar of 3.5% and 19% for predicting no change", "least_change_taken_as_resolved": "7%"}, "dielectric constant κ": {"bar": "missed, with an error in a change of 37% (45% among films), against a bar of 15% and 90% for predicting no change", "least_change_taken_as_resolved": "57%"}, "Tauc gap": {"bar": "missed, with an error in a change of 23%, against a bar of 9% and 39% for predicting no change", "least_change_taken_as_resolved": "26%"}, "mean bond length": {"bar": "missed, with an error in a change of 2.7% among films, against a bar of 2% and 22% for predicting no change", "least_change_taken_as_resolved": "4%"}, "mean coordination number": {"bar": "missed, with an error in a change of 13% (15% among films), against a bar of 10% and 69% for predicting no change", "least_change_taken_as_resolved": "17%"}}}, "atoms_in_the_cell": {"Nb": 2, "O": 70, "Ta": 26}, "density_g_per_cm3": 7.315, "youngs_modulus_gpa": 96.605, "mean_coordination": 5.857, "mean_bond_length_angstrom": 1.972, "formation_energy_ev_per_atom": -3.014, "static_dielectric_constant": 19.606, "refractive_index": 2.122, "tauc_gap_ev": 4.525, "bulk_modulus_gpa": 76.929, "shear_modulus_gpa": 37.423, "electronic_dielectric_constant": 4.31, "hse06_gap_between_levels_at_gamma_ev": 4.414, "failures": [], "structure_from_the_learned_potential": {"cubic_cell_side_angstrom": 11.282, "positions_angstrom": {"Nb": [[4.866, 1.251, 8.783], [1.589, 4.965, 1.169]], "O": [[3.785, 9.002, 0.539], [10.403, 3.308, 5.165], [6.604, 0.122, 8.385], [6.951, 7.951, 4.544], [1.925, 6.564, 7.958], [2.207, 6.118, 11.091], [4.3, 0.338, 7.176], [4.125, 6.817, 6.211], [10.029, 1.487, 7.961], [10.789, 7.656, 2.841], [5.983, 9.45, 2.566], [10.891, 7.83, 5.71], [7.562, 3.129, 6.426], [0.847, 3.854, 3.089], [4.3, 4.887, 4.683], [10.682, 10.794, 9.939], [2.523, 1.626, 1.696], [6.228, 7.331, 0.652], [1.889, 10.723, 8.919], [3.118, 2.538, 4.212], [11.183, 5.581, 9.547], [6.385, 8.663, 9.614], [3.457, 10.485, 2.746], [8.177, 9.161, 6.635], [9.392, 8.98, 0.818], [3.367, 0.338, 4.999], [9.287, 0.944, 5.546], [9.302, 6.705, 7.68], [8.266, 6.291, 1.916], [0.759, 1.715, 9.782], [3.411, 2.283, 8.332], [1.584, 6.182, 4.668], [10.96, 1.856, 1.436], [1.382, 1.169, 6.892], [5.864, 5.07, 11.198], [9.197, 9.805, 4.209], [1.642, 10.968, 0.277], [8.757, 9.203, 8.978], [10.763, 10.339, 6.916], [2.942, 4.986, 2.415], [6.525, 5.304, 3.743], [7.676, 0.185, 2.987], [5.261, 1.369, 2.296], [7.396, 1.76, 0.52], [5.303, 9.064, 7.281], [4.967, 6.88, 2.779], [0.314, 8.065, 11.135], [2.655, 8.408, 9.526], [1.663, 3.434, 0.182], [2.143, 3.692, 6.077], [11.138, 8.286, 8.729], [6.497, 2.664, 4.059], [9.621, 4.063, 7.863], [6.102, 10.621, 5.217], [6.358, 5.66, 6.129], [4.574, 6.703, 9.032], [11.074, 5.614, 1.219], [2.364, 8.035, 2.882], [8.953, 2.74, 2.858], [7.356, 5.915, 9.115], [6.752, 3.832, 1.653], [0.08, 0.948, 3.961], [4.839, 2.85, 6.338], [2.823, 9.165, 6.74], [4.261, 0.09, 10.151], [0.788, 9.77, 4.449], [5.969, 2.65, 9.542], [4.397, 8.667, 4.543], [8.599, 4.051, 10.438], [9.295, 6.893, 10.643]], "Ta": [[9.348, 2.613, 6.587], [3.457, 7.592, 7.71], [0.849, 7.921, 4.057], [10.499, 10.826, 5.029], [3.632, 1.052, 3.039], [6.097, 6.834, 10.088], [1.156, 6.964, 9.714], [7.185, 9.805, 3.966], [4.235, 10.072, 5.852], [2.476, 4.551, 4.379], [0.338, 0.49, 8.388], [6.091, 3.888, 5.42], [10.09, 9.114, 10.335], [2.855, 10.106, 10.441], [6.419, 5.786, 1.846], [9.906, 8.387, 7.162], [6.974, 3.39, 10.967], [3.038, 1.987, 6.302], [9.812, 7.082, 1.205], [9.298, 5.412, 9.097], [10.733, 2.604, 3.387], [6.982, 9.633, 8.097], [7.226, 1.898, 2.481], [4.126, 8.748, 2.362], [1.11, 1.583, 0.365], [5.494, 6.761, 4.785]]}}, "structure_relaxed_by_dft": {"cubic_cell_side_angstrom": 11.091, "positions_angstrom": {"Nb": [[4.553, 1.306, 8.439], [1.502, 4.797, 1.159]], "O": [[3.839, 9.208, 0.728], [10.131, 3.778, 5.01], [6.376, 0.265, 8.179], [7.185, 7.546, 4.682], [1.843, 6.486, 7.748], [2.016, 5.926, 10.818], [4.03, 0.132, 7.015], [4.353, 6.513, 6.377], [10.051, 1.829, 7.657], [10.834, 7.527, 2.746], [6.388, 8.987, 2.754], [10.929, 7.835, 5.608], [7.369, 2.521, 5.921], [0.782, 3.885, 3.045], [4.247, 4.718, 4.718], [10.28, 10.716, 9.683], [2.616, 1.199, 1.76], [5.595, 7.253, 0.894], [1.823, 10.65, 8.749], [3.118, 2.572, 4.026], [10.792, 5.522, 9.212], [6.06, 8.788, 9.627], [4.136, 10.197, 3.304], [7.913, 9.194, 6.427], [9.202, 8.923, 0.868], [3.211, 0.433, 4.843], [9.578, 1.335, 4.99], [9.081, 6.749, 7.365], [8.09, 6.234, 1.885], [0.653, 1.734, 9.818], [2.92, 2.156, 8.074], [1.747, 6.19, 4.685], [10.704, 1.916, 1.518], [1.116, 0.876, 6.436], [6.031, 5.121, 11.004], [9.399, 9.799, 4.502], [1.382, 10.619, 0.288], [8.43, 9.072, 8.781], [10.501, 10.305, 6.951], [2.882, 5.072, 2.352], [6.535, 4.855, 3.722], [7.634, 0.062, 3.149], [5.313, 0.923, 1.677], [7.534, 1.672, 0.414], [5.054, 8.9, 7.222], [5.021, 6.518, 2.982], [0.154, 7.861, 10.959], [2.533, 8.337, 9.389], [1.914, 3.214, 0.366], [1.825, 3.575, 5.863], [10.853, 8.227, 8.56], [5.703, 2.136, 3.756], [8.782, 4.209, 7.538], [6.063, 10.427, 5.251], [6.412, 5.084, 6.129], [4.32, 6.644, 9.074], [10.755, 5.416, 1.092], [2.641, 7.994, 2.874], [8.606, 2.673, 2.887], [7.04, 6.224, 8.835], [6.387, 3.56, 1.565], [0.555, 1.148, 3.812], [4.658, 2.566, 6.375], [2.724, 8.822, 6.226], [4.059, 0.249, 9.925], [1.057, 9.762, 4.286], [5.654, 2.659, 9.363], [4.66, 8.208, 4.56], [8.353, 4.065, 10.112], [8.952, 6.904, 10.451]], "Ta": [[9.183, 2.829, 6.346], [3.393, 7.533, 7.515], [1.109, 7.875, 3.973], [10.888, 10.943, 5.077], [3.963, 1.064, 3.005], [5.815, 6.941, 10.04], [1.015, 6.827, 9.451], [7.439, 9.525, 4.316], [4.167, 9.906, 5.454], [2.412, 4.484, 4.233], [0.296, 0.545, 8.362], [5.879, 3.492, 5.244], [9.759, 8.995, 10.146], [2.815, 9.948, 10.378], [6.342, 5.541, 1.884], [9.741, 8.415, 6.876], [6.826, 3.243, 10.718], [2.746, 1.931, 6.074], [9.717, 7.014, 1.207], [8.867, 5.55, 8.86], [10.42, 2.573, 3.474], [6.692, 9.579, 7.97], [7.056, 1.608, 2.319], [4.578, 8.439, 2.387], [1.084, 1.46, 0.552], [5.661, 6.431, 4.896]]}}, "run_times": ["melt and quench on the learned potential PET-MAD-S 1.6 (with VASP's single points, to correct its pressure), 6 runs (98 atoms): 4,199 to 7,758 s each on 4 vCPUs (AMD EPYC, Intel Xeon).", "r²SCAN+rVV10 relaxation in VASP, 6 runs (98 atoms): 755 to 2,480 s each on 16 vCPUs (AMD EPYC, Intel Xeon).", "r²SCAN response to a field in VASP, 4 runs (98 atoms): 1,616 to 2,881 s each on 16 vCPUs (AMD EPYC, Intel Xeon).", "r²SCAN+rVV10 force constants in VASP, 4 runs (98 atoms): 518 to 1,054 s each on 16 vCPUs (AMD EPYC, Intel Xeon).", "r²SCAN+rVV10 elastic constants in VASP, 5 runs (98 atoms): 832 to 1,442 s each on 16 vCPUs (AMD EPYC, Intel Xeon).", "HSE06 levels in VASP, 4 runs (98 atoms): 259 to 355 s each on 16 vCPUs (AMD EPYC, Intel Xeon).", "r²SCAN optical spectrum in VASP, 4 runs (98 atoms): 523 to 1,082 s each on 16 vCPUs (AMD EPYC, Intel Xeon).", "r²SCAN+rVV10 elastic constants in VASP, with no result: 1,549 s on 16 vCPUs (AMD EPYC)."]}